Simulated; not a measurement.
{"formula": "La3Au2", "space_group": "I4/mmm", "property": "plasma frequency and Fermi velocity", "method": {"name": "r²SCAN", "program": "The DFT code and BoltzTraP2 26.3.1", "known_error": "In our tests on 28 metals, its plasma frequencies missed the measured ones by 13% in the median and were mostly too high, most of all in the magnets Fe and FeSn, at 1.7 and 2.6 times the measured."}, "notes": ["BoltzTraP2 interpolated the bands from 497 irreducible k-points. The sums over the Fermi surface are at 300 K, without spin–orbit coupling. The plasma frequency is Drude's, unscreened. All electrons are taken to have one mean free path λ, which isn't calculated. Correlations that make electrons heavier are left out.", "These are the figures of the magnetic order that is given, and can change much with that order.", "The remaining notes are on the crystal's structure and ground state.", "r²SCAN can give a metal moments that are too large, or that the real one lacks, and can choose the wrong order."], "caution": "The crystal's structure or ground state is in some doubt; see the notes after the results.", "structure": {"cell": {"a": 3.81, "c": 20.286}, "sites": [["La", "2a", 0, 0, 0], ["La", "4e", 0, 0, 0.1802], ["Au", "4e", 0, 0, 0.405]], "relaxed_in": "r²SCAN", "starting_structure": "a calculated one from the Alexandria database"}, "values": {"plasma_frequency_eV": 3.34, "rms_fermi_velocity_1e5_m_per_s": 3.67, "resistivity_times_mean_free_path_1e-16_ohm_m2": 18.3, "lowest_plasma_frequency_eV": 1.61, "highest_plasma_frequency_eV": 3.93, "resistivity_times_mean_free_path_along_best_axis_1e-16_ohm_m2": 13.4, "resistivity_times_mean_free_path_along_worst_axis_1e-16_ohm_m2": 67.0}, "ground_state": {"method": "r²SCAN", "program": "dft", "energy_above_hull_meV_per_atom": 60, "magnetic_order": "antiferromagnetic"}, "notes_on_the_results": {"notes": ["The plasma frequency is 3.93 eV in the ab plane and 1.61 along c, with a root mean square of 3.34. On their own k-mesh, these sums have 0.94 states per eV and atom at the Fermi level.", "The resistivity times λ is 13.4 × 10⁻¹⁶ Ω m² in the ab plane and 67.0 along c, with a harmonic mean of 18.3.", "The remaining notes are on the crystal's structure and ground state.", "Another structure of this formula, one built by analogy with a form of Y₃Au₂, in space group P4/mbm, lies 24 meV per atom below the crystal."]}, "run_times": {"this_property": ["r²SCAN single point with band energies, 7 runs (10 atoms, 392 k-points, spin-polarised): from 23 s (bands at 44 k-points) to 2.0 min (bands at 320 k-points) on 16 vCPUs, summing to 7.8 min.", "BoltzTraP2, band interpolation and Boltzmann transport, 4 runs (10 atoms, 18 bands): from 5 s (44 irreducible k-points) to 8 s (497 irreducible k-points) on 4 vCPUs (Intel Xeon), summing to 25 s.", "Together these used 2.1 vCPU-hours."]}}